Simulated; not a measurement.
{"series": "A molecule breaks one of a surface atom's bonds (the etchant: H₂O; the proton's relay: none; the surface: amorphous Si₃N₄ with 4.3 NH₂ and 4.3 NH per nm²; the site: 2; the bond: to *N (a back bond); the atom's bonds to the solid: 3)", "what_changes": "the atom's end groups", "about": "These values are gathered from the members' own records, and the series may have further members that aren't given here. A pair of members is compared in the methods that have both. The methods disagree on it if two put it in opposite orders, each by more than any stated margin, and it's otherwise too close to tell if one is within that margin. Signs are counted likewise. A percentage is null where the mean size is within the margin. Agreement between methods doesn't show that they're right.", "quantities": [{"quantity": "the barrier from the lowest earlier minimum on the surface to the saddle, in eV", "methods_and_checks": ["Plane-wave PAW DFT on slabs in VASP 6.6.1, with no zero-point terms. A learned potential proposed the structures, r²SCAN+rVV10 converged them, and any other method is a single point on those. Where 17 saddles from the same search were set against experiments, mostly for small molecules on silicon and metals, r²SCAN+rVV10's energy from the gas was off by 0.38 eV on average (70% of their mean size), and too low in 16. Against seven measured activation energies of eliminations from silanes, halodisilanes and germanes in the gas, r²SCAN+rVV10 with zero-point terms was off by 0.18 eV on average (8%), and missed our mark on the changes between like reactions (0.28 eV off, or about 100% of their mean size). On those molecules ωB97M-V (7%) and CCSD(T) (5%) met our marks. The highest step of one atom's removal didn't predict the measured activation energies of eight whole etches of Si and SiO₂, and missed our mark. Three of those, all by halogens or their atoms, had a stage for which no path to a stable product was found, and the other five were off by 0.8 eV on average (about 80%). These checks, and any counts of repeated searches, are from calculations in our DFT code, another code. The quickest 26 of 28 steps that were searched afresh in both codes had the same sort of outcome, though in one a search found only a part of the path. Their r²SCAN+rVV10 barriers and other energies differed by a mean 0.018 eV (under 2%), and by at most 0.05 eV but for two reaction energies (0.13 and 0.28 eV), whose searches probably found different products. The other 2 weren't compared. RPBE has no dispersion term, so can put a state that dispersion binds, as it does a large adsorbed molecule, far too high. The methods' agreement is therefore also counted without it."], "members": [{"member": "(NH₂)", "note": "Its own record lists a doubt.", "r²SCAN+rVV10": 1.45, "HSE06-D3(BJ)": 1.57, "rev-vdW-DF2": 1.42, "RPBE": 1.56}, {"member": "(OH)", "note": "Its own record lists a doubt.", "r²SCAN+rVV10": 1.55, "HSE06-D3(BJ)": 1.65, "rev-vdW-DF2": 1.54, "RPBE": 1.77}, {"member": "F", "note": "Its own record lists a doubt.", "r²SCAN+rVV10": 1.33, "HSE06-D3(BJ)": 1.43, "rev-vdW-DF2": 1.34, "RPBE": 1.6}], "agreement": {"margin": 0.03, "all methods but RPBE": {"on_each_member's_sign": {"agree": 3, "disagree": 0}, "on_each_pair's_order": {"agree": 3, "disagree": 0}}, "all methods": {"on_each_member's_sign": {"agree": 3, "disagree": 0}, "on_each_pair's_order": {"agree": 2, "disagree": 1}}, "HSE06-D3(BJ) against r²SCAN+rVV10": {"on_each_member's_sign": {"agree": 3, "disagree": 0}, "on_each_pair's_order": {"agree": 3, "disagree": 0}, "mean_difference": 0.107, "mean_absolute_difference_as_percent_of_the_mean_size": 7.4, "mean_absolute_difference_in_changes_between_members_as_percent_of_their_mean_size": 9.1}, "rev-vdW-DF2 against r²SCAN+rVV10": {"on_each_member's_sign": {"agree": 3, "disagree": 0}, "on_each_pair's_order": {"agree": 3, "disagree": 0}, "mean_difference": -0.01, "mean_absolute_difference_as_percent_of_the_mean_size": 1.2, "mean_absolute_difference_in_changes_between_members_as_percent_of_their_mean_size": 18.2}, "RPBE against r²SCAN+rVV10": {"on_each_member's_sign": {"agree": 3, "disagree": 0}, "on_each_pair's_order": {"agree": 2, "disagree": 1}, "mean_difference": 0.2, "mean_absolute_difference_as_percent_of_the_mean_size": 13.9, "mean_absolute_difference_in_changes_between_members_as_percent_of_their_mean_size": 72.7}}}, {"quantity": "the largest rise on the whole way from the reactants to the products, any desorption included, in eV", "methods_and_checks": ["Plane-wave PAW DFT on slabs in VASP 6.6.1, with no zero-point terms. A learned potential proposed the structures, r²SCAN+rVV10 converged them, and any other method is a single point on those. Where 17 saddles from the same search were set against experiments, mostly for small molecules on silicon and metals, r²SCAN+rVV10's energy from the gas was off by 0.38 eV on average (70% of their mean size), and too low in 16. Against seven measured activation energies of eliminations from silanes, halodisilanes and germanes in the gas, r²SCAN+rVV10 with zero-point terms was off by 0.18 eV on average (8%), and missed our mark on the changes between like reactions (0.28 eV off, or about 100% of their mean size). On those molecules ωB97M-V (7%) and CCSD(T) (5%) met our marks. The highest step of one atom's removal didn't predict the measured activation energies of eight whole etches of Si and SiO₂, and missed our mark. Three of those, all by halogens or their atoms, had a stage for which no path to a stable product was found, and the other five were off by 0.8 eV on average (about 80%). These checks, and any counts of repeated searches, are from calculations in our DFT code, another code. The quickest 26 of 28 steps that were searched afresh in both codes had the same sort of outcome, though in one a search found only a part of the path. Their r²SCAN+rVV10 barriers and other energies differed by a mean 0.018 eV (under 2%), and by at most 0.05 eV but for two reaction energies (0.13 and 0.28 eV), whose searches probably found different products. The other 2 weren't compared. RPBE has no dispersion term, so can put a state that dispersion binds, as it does a large adsorbed molecule, far too high. The methods' agreement is therefore also counted without it."], "members": [{"member": "(NH₂)", "note": "Its own record lists a doubt.", "r²SCAN+rVV10": 1.45, "HSE06-D3(BJ)": 1.57, "rev-vdW-DF2": 1.42, "RPBE": 1.56}, {"member": "(OH)", "note": "Its own record lists a doubt.", "r²SCAN+rVV10": 1.55, "HSE06-D3(BJ)": 1.65, "rev-vdW-DF2": 1.54, "RPBE": 1.77}, {"member": "F", "note": "Its own record lists a doubt.", "r²SCAN+rVV10": 1.33, "HSE06-D3(BJ)": 1.43, "rev-vdW-DF2": 1.34, "RPBE": 1.6}], "agreement": {"margin": 0.03, "all methods but RPBE": {"on_each_member's_sign": {"agree": 3, "disagree": 0}, "on_each_pair's_order": {"agree": 3, "disagree": 0}}, "all methods": {"on_each_member's_sign": {"agree": 3, "disagree": 0}, "on_each_pair's_order": {"agree": 2, "disagree": 1}}, "HSE06-D3(BJ) against r²SCAN+rVV10": {"on_each_member's_sign": {"agree": 3, "disagree": 0}, "on_each_pair's_order": {"agree": 3, "disagree": 0}, "mean_difference": 0.107, "mean_absolute_difference_as_percent_of_the_mean_size": 7.4, "mean_absolute_difference_in_changes_between_members_as_percent_of_their_mean_size": 9.1}, "rev-vdW-DF2 against r²SCAN+rVV10": {"on_each_member's_sign": {"agree": 3, "disagree": 0}, "on_each_pair's_order": {"agree": 3, "disagree": 0}, "mean_difference": -0.01, "mean_absolute_difference_as_percent_of_the_mean_size": 1.2, "mean_absolute_difference_in_changes_between_members_as_percent_of_their_mean_size": 18.2}, "RPBE against r²SCAN+rVV10": {"on_each_member's_sign": {"agree": 3, "disagree": 0}, "on_each_pair's_order": {"agree": 2, "disagree": 1}, "mean_difference": 0.2, "mean_absolute_difference_as_percent_of_the_mean_size": 13.9, "mean_absolute_difference_in_changes_between_members_as_percent_of_their_mean_size": 72.7}}}, {"quantity": "the saddle's energy from the gas, in eV", "methods_and_checks": ["Plane-wave PAW DFT on slabs in VASP 6.6.1, with no zero-point terms. A learned potential proposed the structures, r²SCAN+rVV10 converged them, and any other method is a single point on those. Where 17 saddles from the same search were set against experiments, mostly for small molecules on silicon and metals, r²SCAN+rVV10's energy from the gas was off by 0.38 eV on average (70% of their mean size), and too low in 16. Against seven measured activation energies of eliminations from silanes, halodisilanes and germanes in the gas, r²SCAN+rVV10 with zero-point terms was off by 0.18 eV on average (8%), and missed our mark on the changes between like reactions (0.28 eV off, or about 100% of their mean size). On those molecules ωB97M-V (7%) and CCSD(T) (5%) met our marks. The highest step of one atom's removal didn't predict the measured activation energies of eight whole etches of Si and SiO₂, and missed our mark. Three of those, all by halogens or their atoms, had a stage for which no path to a stable product was found, and the other five were off by 0.8 eV on average (about 80%). These checks, and any counts of repeated searches, are from calculations in our DFT code, another code. The quickest 26 of 28 steps that were searched afresh in both codes had the same sort of outcome, though in one a search found only a part of the path. Their r²SCAN+rVV10 barriers and other energies differed by a mean 0.018 eV (under 2%), and by at most 0.05 eV but for two reaction energies (0.13 and 0.28 eV), whose searches probably found different products. The other 2 weren't compared. RPBE has no dispersion term, so can put a state that dispersion binds, as it does a large adsorbed molecule, far too high. The methods' agreement is therefore also counted without it."], "members": [{"member": "(NH₂)", "note": "Its own record lists a doubt.", "r²SCAN+rVV10": 0.72, "HSE06-D3(BJ)": 0.89, "rev-vdW-DF2": 0.76, "RPBE": 1.37}, {"member": "(OH)", "note": "Its own record lists a doubt.", "r²SCAN+rVV10": 0.78, "HSE06-D3(BJ)": 0.91, "rev-vdW-DF2": 0.8, "RPBE": 1.41}, {"member": "F", "note": "Its own record lists a doubt.", "r²SCAN+rVV10": 0.59, "HSE06-D3(BJ)": 0.73, "rev-vdW-DF2": 0.62, "RPBE": 1.26}], "agreement": {"margin": 0.03, "all methods but RPBE": {"on_each_member's_sign": {"agree": 3, "disagree": 0}, "on_each_pair's_order": {"agree": 2, "disagree": 0, "too_close_to_tell": 1}}, "all methods": {"on_each_member's_sign": {"agree": 3, "disagree": 0}, "on_each_pair's_order": {"agree": 2, "disagree": 0, "too_close_to_tell": 1}}, "HSE06-D3(BJ) against r²SCAN+rVV10": {"on_each_member's_sign": {"agree": 3, "disagree": 0}, "on_each_pair's_order": {"agree": 2, "disagree": 0, "too_close_to_tell": 1}, "mean_difference": 0.147, "mean_absolute_difference_as_percent_of_the_mean_size": 21.1, "mean_absolute_difference_in_changes_between_members_as_percent_of_their_mean_size": 21.1}, "rev-vdW-DF2 against r²SCAN+rVV10": {"on_each_member's_sign": {"agree": 3, "disagree": 0}, "on_each_pair's_order": {"agree": 3, "disagree": 0}, "mean_difference": 0.03, "mean_absolute_difference_as_percent_of_the_mean_size": 4.3, "mean_absolute_difference_in_changes_between_members_as_percent_of_their_mean_size": 10.5}, "RPBE against r²SCAN+rVV10": {"on_each_member's_sign": {"agree": 3, "disagree": 0}, "on_each_pair's_order": {"agree": 3, "disagree": 0}, "mean_difference": 0.65, "mean_absolute_difference_as_percent_of_the_mean_size": 93.3, "mean_absolute_difference_in_changes_between_members_as_percent_of_their_mean_size": 21.1}}}, {"quantity": "the adsorption energy, in eV", "methods_and_checks": ["Plane-wave PAW DFT on slabs in VASP 6.6.1, with no zero-point terms. A learned potential proposed the structures, r²SCAN+rVV10 converged them, and any other method is a single point on those. Where 17 saddles from the same search were set against experiments, mostly for small molecules on silicon and metals, r²SCAN+rVV10's energy from the gas was off by 0.38 eV on average (70% of their mean size), and too low in 16. Against seven measured activation energies of eliminations from silanes, halodisilanes and germanes in the gas, r²SCAN+rVV10 with zero-point terms was off by 0.18 eV on average (8%), and missed our mark on the changes between like reactions (0.28 eV off, or about 100% of their mean size). On those molecules ωB97M-V (7%) and CCSD(T) (5%) met our marks. The highest step of one atom's removal didn't predict the measured activation energies of eight whole etches of Si and SiO₂, and missed our mark. Three of those, all by halogens or their atoms, had a stage for which no path to a stable product was found, and the other five were off by 0.8 eV on average (about 80%). These checks, and any counts of repeated searches, are from calculations in our DFT code, another code. The quickest 26 of 28 steps that were searched afresh in both codes had the same sort of outcome, though in one a search found only a part of the path. Their r²SCAN+rVV10 barriers and other energies differed by a mean 0.018 eV (under 2%), and by at most 0.05 eV but for two reaction energies (0.13 and 0.28 eV), whose searches probably found different products. The other 2 weren't compared. RPBE has no dispersion term, so can put a state that dispersion binds, as it does a large adsorbed molecule, far too high. The methods' agreement is therefore also counted without it."], "members": [{"member": "(NH₂)", "note": "Its own record lists a doubt.", "r²SCAN+rVV10": -0.72, "HSE06-D3(BJ)": -0.68, "rev-vdW-DF2": -0.66, "RPBE": -0.19}, {"member": "(OH)", "note": "Its own record lists a doubt.", "r²SCAN+rVV10": -0.77, "HSE06-D3(BJ)": -0.74, "rev-vdW-DF2": -0.74, "RPBE": -0.36}, {"member": "F", "note": "Its own record lists a doubt.", "r²SCAN+rVV10": -0.74, "HSE06-D3(BJ)": -0.7, "rev-vdW-DF2": -0.72, "RPBE": -0.34}], "agreement": {"margin": 0.03, "all methods but RPBE": {"on_each_member's_sign": {"agree": 3, "disagree": 0}, "on_each_pair's_order": {"agree": 1, "disagree": 0, "too_close_to_tell": 2}}, "all methods": {"on_each_member's_sign": {"agree": 3, "disagree": 0}, "on_each_pair's_order": {"agree": 1, "disagree": 0, "too_close_to_tell": 2}}, "HSE06-D3(BJ) against r²SCAN+rVV10": {"on_each_member's_sign": {"agree": 3, "disagree": 0}, "on_each_pair's_order": {"agree": 1, "disagree": 0, "too_close_to_tell": 2}, "mean_difference": 0.0367, "mean_absolute_difference_as_percent_of_the_mean_size": 4.9, "mean_absolute_difference_in_changes_between_members_as_percent_of_their_mean_size": 20.0}, "rev-vdW-DF2 against r²SCAN+rVV10": {"on_each_member's_sign": {"agree": 3, "disagree": 0}, "on_each_pair's_order": {"agree": 1, "disagree": 0, "too_close_to_tell": 2}, "mean_difference": 0.0367, "mean_absolute_difference_as_percent_of_the_mean_size": 4.9, "mean_absolute_difference_in_changes_between_members_as_percent_of_their_mean_size": 80.0}, "RPBE against r²SCAN+rVV10": {"on_each_member's_sign": {"agree": 3, "disagree": 0}, "on_each_pair's_order": {"agree": 1, "disagree": 0, "too_close_to_tell": 2}, "mean_difference": 0.447, "mean_absolute_difference_as_percent_of_the_mean_size": 60.1, "mean_absolute_difference_in_changes_between_members_as_percent_of_their_mean_size": 260.0}}}, {"quantity": "the reaction energy, in eV", "methods_and_checks": ["Plane-wave PAW DFT on slabs in VASP 6.6.1, with no zero-point terms. A learned potential proposed the structures, r²SCAN+rVV10 converged them, and any other method is a single point on those. Where 17 saddles from the same search were set against experiments, mostly for small molecules on silicon and metals, r²SCAN+rVV10's energy from the gas was off by 0.38 eV on average (70% of their mean size), and too low in 16. Against seven measured activation energies of eliminations from silanes, halodisilanes and germanes in the gas, r²SCAN+rVV10 with zero-point terms was off by 0.18 eV on average (8%), and missed our mark on the changes between like reactions (0.28 eV off, or about 100% of their mean size). On those molecules ωB97M-V (7%) and CCSD(T) (5%) met our marks. The highest step of one atom's removal didn't predict the measured activation energies of eight whole etches of Si and SiO₂, and missed our mark. Three of those, all by halogens or their atoms, had a stage for which no path to a stable product was found, and the other five were off by 0.8 eV on average (about 80%). These checks, and any counts of repeated searches, are from calculations in our DFT code, another code. The quickest 26 of 28 steps that were searched afresh in both codes had the same sort of outcome, though in one a search found only a part of the path. Their r²SCAN+rVV10 barriers and other energies differed by a mean 0.018 eV (under 2%), and by at most 0.05 eV but for two reaction energies (0.13 and 0.28 eV), whose searches probably found different products. The other 2 weren't compared. RPBE has no dispersion term, so can put a state that dispersion binds, as it does a large adsorbed molecule, far too high. The methods' agreement is therefore also counted without it."], "members": [{"member": "(NH₂)", "note": "Its own record lists a doubt.", "r²SCAN+rVV10": -2.01, "HSE06-D3(BJ)": -1.9, "rev-vdW-DF2": -1.71, "RPBE": -1.42}, {"member": "(OH)", "note": "Its own record lists a doubt.", "r²SCAN+rVV10": -1.94, "HSE06-D3(BJ)": -1.85, "rev-vdW-DF2": -1.63, "RPBE": -1.32}, {"member": "F", "note": "Its own record lists a doubt.", "r²SCAN+rVV10": -2.04, "HSE06-D3(BJ)": -1.95, "rev-vdW-DF2": -1.74, "RPBE": -1.4}], "agreement": {"margin": 0.03, "all methods but RPBE": {"on_each_member's_sign": {"agree": 3, "disagree": 0}, "on_each_pair's_order": {"agree": 2, "disagree": 0, "too_close_to_tell": 1}}, "all methods": {"on_each_member's_sign": {"agree": 3, "disagree": 0}, "on_each_pair's_order": {"agree": 2, "disagree": 0, "too_close_to_tell": 1}}, "HSE06-D3(BJ) against r²SCAN+rVV10": {"on_each_member's_sign": {"agree": 3, "disagree": 0}, "on_each_pair's_order": {"agree": 2, "disagree": 0, "too_close_to_tell": 1}, "mean_difference": 0.0967, "mean_absolute_difference_as_percent_of_the_mean_size": 4.8, "mean_absolute_difference_in_changes_between_members_as_percent_of_their_mean_size": 20.0}, "rev-vdW-DF2 against r²SCAN+rVV10": {"on_each_member's_sign": {"agree": 3, "disagree": 0}, "on_each_pair's_order": {"agree": 2, "disagree": 0, "too_close_to_tell": 1}, "mean_difference": 0.303, "mean_absolute_difference_as_percent_of_the_mean_size": 15.2, "mean_absolute_difference_in_changes_between_members_as_percent_of_their_mean_size": 10.0}, "RPBE against r²SCAN+rVV10": {"on_each_member's_sign": {"agree": 3, "disagree": 0}, "on_each_pair's_order": {"agree": 2, "disagree": 0, "too_close_to_tell": 1}, "mean_difference": 0.617, "mean_absolute_difference_as_percent_of_the_mean_size": 30.9, "mean_absolute_difference_in_changes_between_members_as_percent_of_their_mean_size": 50.0}}}]}